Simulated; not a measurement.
{"title": "Ligand swap with a co-reactant, on α-cristobalite SiO₂(101) with 4.9 single silanols per nm²: first TaCl₅ binds at O–H and loses Cl as HCl; and in this step SiH₄ swaps H for the grafted group's Cl", "sort": "ligand swap with a co-reactant", "process": "Steps of this sort occur in a co-reactant's half-cycle of atomic layer deposition. These molecules and this surface are one of many combinations that were calculated for comparison, and need not be a working process.", "equation": "O–TaCl₄* + SiH₄ → O–TaHCl₃* + SiH₃Cl", "notation": "A star marks what is bound to the surface. The atoms before a grafted atom count the surface's hydrogens that its ligands have taken, and it may be bonded to more.", "surface": "α-cristobalite SiO₂(101) with 4.9 single silanols per nm², carrying the product of O–H* + TaCl₅ → O–TaCl₄* + HCl. Its Ta atom is bonded to one O and one OH of the face's own", "molecules": ["TaCl₅, tantalum pentachloride", "SiH₄, silane"], "series": [{"series": "on α-cristobalite SiO₂(101) with 4.9 single silanols per nm²: first MCl₅ binds at O–H and loses Cl as HCl; and in this step SiH₄ swaps H for the grafted group's Cl", "what_changes": "the central atom M", "here": "Ta"}, {"series": "on α-cristobalite SiO₂(101) with 4.9 single silanols per nm²: first TaL₅ binds at O–H and loses L as HL; and in this step SiH₄ swaps H for the grafted group's L", "what_changes": "the ligand L", "here": "Cl"}, {"series": "on α-cristobalite SiO₂(101) with 4.9 single silanols per nm²: first TaCl₅ binds at O–H and loses Cl as HCl; and in this step a molecule swaps H for the grafted group's Cl", "what_changes": "the molecule", "here": "SiH₄"}], "method": {"slab": "The slab was cut from the bulk crystal, with two sheets of tetrahedra. Its lowest layers are held at the bulk's places, and their cut bonds are capped with H. Its top was annealed with the learned potential PET-MAD-S 1.6, and r²SCAN+rVV10 then chose among several forms. The cell has r²SCAN+rVV10's own lattice constants. For this record DFT relaxed all but the 40 held atoms of the slab's 116 (TaSi₃₂H₁₅O₆₄Cl₄), in a periodic cell of 12.86 by 12.86 Å at 99° (1.63 nm²) that is 27.5 Å high.", "dft": "Plane-wave PAW DFT in our DFT code, with a cutoff of 540 eV (around which the plane waves fade out), the Γ point alone, Gaussian smearing of 0.01 eV and a dipole correction. Each gas is one molecule in a box, at the same cutoff. Structures were converged on r²SCAN+rVV10's own forces, to 0.03 eV/Å unless a doubt says otherwise, by our optimiser, in which a learned potential only chooses the next point. Each energy is then a single point with a search for lower electronic states, magnetic ones included. The values in HSE06-D3(BJ), rev-vdW-DF2, RPBE and ωB97M-V are such single points on r²SCAN+rVV10's structures, and not those methods' own minima or saddles. RPBE has no dispersion term, so can put a state that dispersion binds, as it does a large adsorbed molecule, far too high.", "search": "Paths were searched with the potential PET-MAD (PET-MAD-S 1.6, learned from r²SCAN without spin), with D3(BJ) added. From 4 choices of reacting atoms it relaxed 224 poses with the bonds half made, tried to climb from 34 of them to saddles, and drove the bonds from 20 other starts, and found 27 paths, repeats included. A second learned potential made 166 further searches for saddles and relaxed 200 poses of the adsorbed gas. The path that is given began as the second potential's proposal. 6 of the lowest paths were then tried in DFT. The record gives one that runs downhill from the gas if there is one, and otherwise the lowest, preferring those without side reactions. Each saddle has a negative curvature in DFT, and was followed down on both sides. A lower path, or another reaction altogether, may exist. Any barrier between the gas and the path's start wasn't searched for in DFT.", "zero_point_terms": "They are harmonic, from the vibrations of 13 atoms at and around the reacting bonds, with all the others held. Each is for r²SCAN+rVV10's own states, and needn't suit a method whose value is between others.", "warnings": "The optimiser's points go through the program's interface for dynamics, which can warn of a trajectory's energy whenever the search jumps to an unrelated structure. A real change of electronic state at a given structure shows against its single point, and is then listed as a doubt."}, "known_errors": ["This sort of step hasn't been checked against measurements. Where 17 of our saddles' energies from the gas were set against experiments, mostly for small molecules on silicon and metals, r²SCAN+rVV10 was off by 0.38 eV on average (70% of their mean size), and too low in 16. On the same structures the error was 0.30 eV (55%) in rev-vdW-DF2, 0.28 eV (51%) in RPBE.", "In 97 random steps of this kind, searched with one potential, a second search with twice the tries found a path more than 0.1 eV lower, or one with no barrier, in 16, where barriers averaged 0.9 eV. Three slower ones hadn't ended, and neither search can find a mechanism that wasn't among its routes.", "On our structures, mostly of non-metals, VASP's single points repeated 133 of r²SCAN+rVV10's barriers to 0.008 eV on average (1% of their mean size), and 159 reaction energies to 0.012 eV (1%). A finer k-mesh moved such values by under 0.01 eV on average (under 1%), and by 0.17 eV at most.", "Energies are electronic ones, extrapolated to no smearing, with no zero-point, thermal or entropy terms and no spin–orbit coupling. They hold for this slab and coverage, and the slab's size wasn't varied for this case."], "reacting_bonds": {"site_and_mechanism": "through a ring of four atoms", "bonds_to_form": ["Ta112–H118", "Si117–Cl116"], "bonds_to_break": ["H118–Si117"], "bonds_free_to_break_or_stay": ["Ta112–Cl116"]}, "outcome": "One saddle was found on the path.", "values": [{"quantity": "barrier", "definition": "The energy of the saddle less that of the adsorbed complex. The path itself starts 0.29 eV above the latter, and no barrier between those two was calculated.", "eV": {"r²SCAN+rVV10": 1.03, "HSE06-D3(BJ)": 0.97, "rev-vdW-DF2": 0.99, "RPBE": 0.7, "ωB97M-V": 1.11}, "agreement": "The slab's 4 methods with dispersion span 0.14 eV, or 14% of r²SCAN+rVV10's value.", "zero_point_term_to_add_eV": {"r²SCAN+rVV10": 0.01}}, {"quantity": "saddle's energy from the gas", "definition": "The energy of the saddle less that of the reactants apart. It's negative where the saddle lies below the gas's level.", "eV": {"r²SCAN+rVV10": 0.76, "HSE06-D3(BJ)": 0.61, "rev-vdW-DF2": 0.73, "RPBE": 0.74, "ωB97M-V": 0.8}, "agreement": "The slab's 4 methods with dispersion agree on the sign, and span 0.19 eV, or 25% of r²SCAN+rVV10's value. RPBE, without dispersion, has the same sign as r²SCAN+rVV10.", "zero_point_term_to_add_eV": {"r²SCAN+rVV10": 0.05}}, {"quantity": "reverse barrier", "definition": "The energy of the saddle less that of the path's end.", "eV": {"r²SCAN+rVV10": 0.47, "HSE06-D3(BJ)": 0.51, "rev-vdW-DF2": 0.45, "RPBE": 0.57, "ωB97M-V": 0.64}, "agreement": "The slab's 4 methods with dispersion span 0.19 eV, or 40% of r²SCAN+rVV10's value.", "zero_point_term_to_add_eV": {"r²SCAN+rVV10": -0.01}}, {"quantity": "largest rise", "definition": "Each method's own largest rise from one state to a later one, between the reactants and the products, among the states that it calculated. In r²SCAN+rVV10 it's from the adsorbed complex to the saddle.", "eV": {"r²SCAN+rVV10": 1.03, "HSE06-D3(BJ)": 0.97, "rev-vdW-DF2": 0.99, "RPBE": 0.74, "ωB97M-V": 1.11}, "agreement": "The slab's 4 methods with dispersion span 0.14 eV, or 14% of r²SCAN+rVV10's value.", "zero_point_term_to_add_eV": {"r²SCAN+rVV10": 0.01}}, {"quantity": "adsorption energy", "definition": "The energy of the adsorbed complex less that of the reactants apart. It's negative where the gas binds, before it reacts. Only places near the reacting sites were searched.", "eV": {"r²SCAN+rVV10": -0.27, "HSE06-D3(BJ)": -0.36, "rev-vdW-DF2": -0.26, "RPBE": 0.05, "ωB97M-V": -0.3}, "agreement": "The slab's 4 methods with dispersion agree on the sign, and span 0.10 eV, or 37% of r²SCAN+rVV10's value. RPBE, without dispersion, has the opposite sign to r²SCAN+rVV10.", "zero_point_term_to_add_eV": {"r²SCAN+rVV10": 0.03}}, {"quantity": "reaction energy", "definition": "The energy of the products apart less that of the reactants apart. It's negative where the step releases energy. The surface after was relaxed from this path's end, and may not be in its lowest form.", "eV": {"r²SCAN+rVV10": 0.65, "HSE06-D3(BJ)": 0.46, "rev-vdW-DF2": 0.58, "RPBE": 0.01, "ωB97M-V": 0.54}, "agreement": "The slab's 4 methods with dispersion agree on the sign, and span 0.19 eV, or 29% of r²SCAN+rVV10's value.", "zero_point_term_to_add_eV": {"r²SCAN+rVV10": 0.02}}, {"quantity": "reaction energy to the lowest product found", "definition": "The same equation's energy, to the lowest product of a separate search over sites and conformers, which a learned potential proposed and DFT relaxed. No path to that product was calculated. This case's series take this value. Its route or site, before it relaxed: through a ring of four atoms. In it Ta112 is bonded to H118, O98, Cl113, Cl116, Cl115 and O104; H118 is bonded to Ta112. It's the lower of the two in r²SCAN+rVV10, but in RPBE the product of the plain reaction energy lies lower.", "eV": {"r²SCAN+rVV10": 0.5, "HSE06-D3(BJ)": 0.4, "rev-vdW-DF2": 0.49, "RPBE": 0.17, "ωB97M-V": 0.41}, "agreement": "The slab's 4 methods with dispersion agree on the sign, and span 0.10 eV, or 20% of r²SCAN+rVV10's value. RPBE, without dispersion, has the same sign as r²SCAN+rVV10."}, {"quantity": "reaction energy before anything leaves", "definition": "The energy of the path's end less that of the reactants apart.", "eV": {"r²SCAN+rVV10": 0.29, "HSE06-D3(BJ)": 0.1, "rev-vdW-DF2": 0.28, "RPBE": 0.17, "ωB97M-V": 0.16}, "agreement": "The slab's 4 methods with dispersion agree on the sign, and span 0.19 eV, or 66% of r²SCAN+rVV10's value. RPBE, without dispersion, has the same sign as r²SCAN+rVV10.", "zero_point_term_to_add_eV": {"r²SCAN+rVV10": 0.05}}, {"quantity": "desorption energy of what leaves", "definition": "The energy of the products apart less that of the path's end. It includes the surface's relaxation afterwards, and no barrier to it was searched for.", "eV": {"r²SCAN+rVV10": 0.36, "HSE06-D3(BJ)": 0.36, "rev-vdW-DF2": 0.29, "RPBE": -0.16, "ωB97M-V": 0.38}, "agreement": "The slab's 4 methods with dispersion agree on the sign, and span 0.09 eV, or 25% of r²SCAN+rVV10's value. RPBE, without dispersion, has the opposite sign to r²SCAN+rVV10.", "zero_point_term_to_add_eV": {"r²SCAN+rVV10": -0.04}}], "rate_constants": {"about": "log₁₀ of rates in s⁻¹ over one saddle at one site, by harmonic transition-state theory. Each takes its method's energies, and r²SCAN+rVV10's quantum vibrations of the atoms that the zero-point terms cover, with those under 50 cm⁻¹ raised to that. The spread is that of the methods with dispersion. It isn't the whole error, since tunnelling, other paths, anharmonic motion and the other atoms' entropy are left out. None is given where a barrier is too low for the theory, or from a molecule that the method binds by under 3kT. They haven't been checked against measurements, and aren't rates of growth or etching.", "tables": [{"of": "From the gas over the saddle. It's for a free site and an ideal gas at 1 Torr, and holds while adsorbed molecules mostly desorb again. None is given where they would mostly fill the site.", "rates": [{"celsius": 100, "log10_per_second": {"r²SCAN+rVV10": -7.9, "HSE06-D3(BJ)": -5.8, "rev-vdW-DF2": -7.5, "RPBE": -7.7, "ωB97M-V": -8.5}, "spread_in_decades": 2.7}, {"celsius": 200, "log10_per_second": {"r²SCAN+rVV10": -5.5, "HSE06-D3(BJ)": -3.9, "rev-vdW-DF2": -5.2, "RPBE": -5.3, "ωB97M-V": -6.0}, "spread_in_decades": 2.1}, {"celsius": 300, "log10_per_second": {"r²SCAN+rVV10": -4.0, "HSE06-D3(BJ)": -2.6, "rev-vdW-DF2": -3.7, "RPBE": -3.8, "ωB97M-V": -4.3}, "spread_in_decades": 1.7}, {"celsius": 400, "log10_per_second": {"r²SCAN+rVV10": -2.8, "HSE06-D3(BJ)": -1.7, "rev-vdW-DF2": -2.6, "RPBE": -2.7, "ωB97M-V": -3.1}, "spread_in_decades": 1.4}]}, {"of": "From the adsorbed complex over the saddle. The molecule can desorb instead, so this doesn't rank gases by how readily they react.", "rates": [{"celsius": 100, "log10_per_second": {"r²SCAN+rVV10": -2.2, "HSE06-D3(BJ)": -1.3, "rev-vdW-DF2": -1.6, "RPBE": null, "ωB97M-V": -3.2}, "spread_in_decades": 1.9}, {"celsius": 200, "log10_per_second": {"r²SCAN+rVV10": 0.8, "HSE06-D3(BJ)": 1.4, "rev-vdW-DF2": 1.2, "RPBE": null, "ωB97M-V": 0.0}, "spread_in_decades": 1.4}, {"celsius": 300, "log10_per_second": {"r²SCAN+rVV10": 2.7, "HSE06-D3(BJ)": 3.2, "rev-vdW-DF2": 3.0, "RPBE": null, "ωB97M-V": 2.0}, "spread_in_decades": 1.2}, {"celsius": 400, "log10_per_second": {"r²SCAN+rVV10": 4.0, "HSE06-D3(BJ)": 4.5, "rev-vdW-DF2": 4.3, "RPBE": null, "ωB97M-V": 3.5}, "spread_in_decades": 1.0}]}, {"of": "Backwards from the path's end over the saddle. The molecule can desorb instead, so this doesn't rank gases by how readily they react.", "rates": [{"celsius": 100, "log10_per_second": {"r²SCAN+rVV10": 6.0, "HSE06-D3(BJ)": 5.5, "rev-vdW-DF2": 6.3, "RPBE": null, "ωB97M-V": 3.6}, "spread_in_decades": 2.7}, {"celsius": 200, "log10_per_second": {"r²SCAN+rVV10": 7.3, "HSE06-D3(BJ)": 6.9, "rev-vdW-DF2": 7.5, "RPBE": null, "ωB97M-V": 5.5}, "spread_in_decades": 2.0}, {"celsius": 300, "log10_per_second": {"r²SCAN+rVV10": 8.2, "HSE06-D3(BJ)": 7.8, "rev-vdW-DF2": 8.4, "RPBE": null, "ωB97M-V": 6.7}, "spread_in_decades": 1.7}, {"celsius": 400, "log10_per_second": {"r²SCAN+rVV10": 8.8, "HSE06-D3(BJ)": 8.5, "rev-vdW-DF2": 8.9, "RPBE": null, "ωB97M-V": 7.5}, "spread_in_decades": 1.4}]}]}, "states": {"about": "All of these are r²SCAN+rVV10's, unless a key names another method. An atom's number is its place in the cell, and a bonded neighbour is any atom within about 1.3 times the sum of the covalent radii, which at a saddle can be a mere contact. Energies count from the surface before the step, with any arriving gas far away. An imaginary wavenumber is from DFT's curvature along a direction that the optimiser's model gave, so its size is a lower limit. Stiff vibrations are the harmonic ones above 1300 cm⁻¹, of the atoms around the reacting bonds alone. A slab's gap and edges are those of the whole thin slab at its k-points, surface states and underside included, so they aren't the material's own. Where a molecule has no bound empty level, its LUMO is a state of its box. The dipole is the whole cell's, and is positive where its positive end is on top.", "in_order": [{"state": "the surface before the step", "is": "a minimum", "lengths_Å": {"Ta112–Cl116": 2.33}, "stiff_vibrations_per_cm": [3539], "bonded_neighbours_Å": {"Ta112": "O98 1.90, O104 2.34, Cl113 2.26, Cl116 2.33, Cl115 2.36, Cl114 2.37", "Cl116": "Ta112 2.33"}, "bader_charges_e": {"Ta112": 2.75, "Cl116": -0.56}, "gap_eV": {"r²SCAN+rVV10": 3.36, "HSE06-D3(BJ)": 4.29}, "band_edges_from_the_vacuum_eV": {"r²SCAN+rVV10": {"highest_filled": -7.96, "lowest_empty": -4.6}, "HSE06-D3(BJ)": {"highest_filled": -8.59, "lowest_empty": -4.3}}, "dipole_e_Å": -0.39}, {"state": "the arriving gas", "is": "a molecule of SiH₄", "lengths_Å": {"H118–Si117": 1.48}, "stiff_vibrations_per_cm": [2237, 2242, 2242, 2244], "bonded_neighbours_Å": {"Si117": "H118 1.48, H120 1.48, H119 1.48, H121 1.48", "H118": "Si117 1.48"}, "bader_charges_e": {"Si117": 2.77, "H118": -0.69}, "homo_lumo_gap_eV": {"r²SCAN+rVV10": 8.81, "HSE06-D3(BJ)": 9.02}}, {"state": "the adsorbed complex", "is": "a minimum off the path, the lowest that was found with the gas whole, which may lie at another site", "energy_eV": -0.27, "lengths_Å": {"H118–Si117": 1.48, "Si117–O106": 3.34, "H121–Si84": 3.21}, "stiff_vibrations_per_cm": [2224, 2235, 2242, 2249, 3717], "bonded_neighbours_Å": {"Si84": "O79 1.61, O88 1.62, O107 1.62, O60 1.63", "O106": "H110 0.96, Si83 1.61", "Si117": "H119 1.48, H121 1.48, H118 1.48, H120 1.48", "H118": "Si117 1.48", "H121": "Si117 1.48"}, "bader_charges_e": {"Si84": 3.35, "O106": -1.45, "Si117": 2.77, "H118": -0.69, "H121": -0.69, "sum over the atoms from the gas": 0.01}, "gap_eV": {"r²SCAN+rVV10": 3.42, "HSE06-D3(BJ)": 4.35}, "dipole_e_Å": -0.33}, {"state": "the path's start", "is": "a minimum", "energy_eV": 0.02, "lengths_Å": {"Ta112–H118": 2.23, "Si117–Cl116": 3.28, "H118–Si117": 1.52, "Ta112–Cl116": 2.34}, "other_bonds_since_the_reactants": "O104–Ta112 parted"}, {"state": "the saddle", "is": "a saddle", "energy_eV": 0.76, "lengths_Å": {"Ta112–H118": 1.87, "Si117–Cl116": 2.39, "H118–Si117": 1.69, "Ta112–Cl116": 2.53}, "angles_deg": {"Si117–H118–Ta112": 131, "Cl116–Ta112–H118": 70, "H118–Si117–Cl116": 76, "Ta112–Cl116–Si117": 82}, "imaginary_wavenumber_per_cm": 256, "stiff_vibrations_per_cm": [1781, 2167, 2207, 2276, 3782], "bonded_neighbours_Å": {"Ta112": "O98 1.84, H118 1.87, Cl115 2.28, Cl114 2.28, Cl113 2.40, Cl116 2.53", "Cl116": "Si117 2.39, Ta112 2.53", "Si117": "H120 1.47, H119 1.48, H121 1.49, H118 1.69, Cl116 2.39", "H118": "Si117 1.69, Ta112 1.87"}, "bader_charges_e": {"Ta112": 2.67, "Cl116": -0.67, "Si117": 2.78, "H118": -0.6}, "gap_eV": {"r²SCAN+rVV10": 3.16, "HSE06-D3(BJ)": 4.0}, "dipole_e_Å": -0.04, "other_bonds_since_the_reactants": "O104–Ta112 parted"}, {"state": "the path's end", "is": "a minimum", "energy_eV": 0.29, "lengths_Å": {"Ta112–H118": 1.76, "Si117–Cl116": 2.1, "H118–Si117": 2.58, "Ta112–Cl116": 2.86}, "stiff_vibrations_per_cm": [1880, 2254, 2274, 2291, 3756], "bonded_neighbours_Å": {"Ta112": "H118 1.76, O98 1.83, Cl114 2.28, Cl115 2.31, Cl113 2.39, Cl116 2.86", "Cl116": "Si117 2.10, Ta112 2.86", "Si117": "H120 1.47, H121 1.47, H119 1.48, Cl116 2.10", "H118": "Ta112 1.76"}, "bader_charges_e": {"Ta112": 2.59, "Cl116": -0.76, "Si117": 2.83, "H118": -0.41}, "gap_eV": {"r²SCAN+rVV10": 3.69, "HSE06-D3(BJ)": 4.59}, "dipole_e_Å": 0.2, "other_bonds_since_the_reactants": "O104–Ta112 parted"}, {"state": "the surface after the step", "is": "a minimum", "lengths_Å": {"Ta112–H118": 1.73}, "stiff_vibrations_per_cm": [1951, 3781], "bonded_neighbours_Å": {"Ta112": "H118 1.73, O98 1.84, Cl115 2.28, Cl114 2.28, Cl113 2.37", "H118": "Ta112 1.73"}, "bader_charges_e": {"Ta112": 2.55, "H118": -0.36}, "gap_eV": {"r²SCAN+rVV10": 3.85, "HSE06-D3(BJ)": 4.75}, "band_edges_from_the_vacuum_eV": {"r²SCAN+rVV10": {"highest_filled": -7.95, "lowest_empty": -4.1}, "HSE06-D3(BJ)": {"highest_filled": -8.53, "lowest_empty": -3.78}}, "dipole_e_Å": -0.09, "other_bonds_since_the_reactants": "O104–Ta112 parted"}, {"state": "the leaving gas", "is": "a molecule of SiH₃Cl", "lengths_Å": {"Si117–Cl116": 2.05}, "stiff_vibrations_per_cm": [2246, 2256, 2257], "bonded_neighbours_Å": {"Cl116": "Si117 2.05", "Si117": "H119 1.48, H121 1.48, H120 1.48, Cl116 2.05"}, "bader_charges_e": {"Cl116": -0.79, "Si117": 2.84}, "homo_lumo_gap_eV": {"r²SCAN+rVV10": 7.31, "HSE06-D3(BJ)": 7.87}}]}, "structures": {"about": "Positions in Å of the reacting groups and the atoms that hold them, with the vacuum along +z. The slab is periodic in its plane, so two bonded atoms may be printed a cell apart. The minima and saddles are r²SCAN+rVV10's.", "the path's start": "O98 1.26 11.10 13.92; Ta112 1.23 10.67 15.76; Cl113 2.64 12.58 16.08; Cl114 -0.76 9.57 15.49; Cl115 2.71 8.99 15.68; Cl116 0.94 10.66 18.08; Si117 -0.92 13.13 16.97; H118 -0.21 12.38 15.86; H119 0.11 13.66 17.88; H120 -1.84 12.18 17.62; H121 -1.65 14.22 16.29", "the saddle": "O98 1.33 11.08 13.87; Ta112 1.14 10.87 15.69; Cl113 2.55 12.76 16.09; Cl114 -0.73 9.57 15.45; Cl115 2.71 9.30 16.22; Cl116 0.52 11.08 18.14; Si117 -0.79 12.90 17.31; H118 -0.12 12.23 15.91; H119 -0.67 13.41 18.69; H120 -2.09 12.23 17.10; H121 -0.65 14.14 16.50", "the path's end": "O98 1.33 11.13 13.84; Ta112 1.08 11.14 15.66; Cl113 2.66 12.88 16.05; Cl114 -0.90 10.00 15.64; Cl115 2.42 9.56 16.67; Cl116 0.50 11.53 18.43; Si117 -0.86 13.13 18.28; H118 0.03 12.52 15.94; H119 -1.26 13.39 19.68; H120 -2.00 12.68 17.46; H121 -0.14 14.28 17.70"}, "run_times": ["search for the lowest product with the learned potential PET-MAD and D3(BJ), 2 runs (118 to 121 atoms): 264 to 297 s each on 16 vCPUs (Intel Xeon).", "first guesses at the step's saddles with the learned potential PET-MAD and D3(BJ), 2 runs (118 to 121 atoms): 343 to 485 s each on 16 vCPUs (AMD EPYC).", "relaxations with a learned potential, and not DFT, 3 runs (116 to 121 atoms): 31 to 37 s each on one shared H100.", "checks of the proposed structures with the learned potential PET-MAD and D3(BJ), 3 runs (118 to 121 atoms): 45 to 364 s each on 8 vCPUs (AMD EPYC).", "r²SCAN+rVV10 relaxation in our DFT code, with the learned potential PET-MAD choosing the steps, 17 runs (112 to 121 atoms): 32 to 217 s each on 16 vCPUs (AMD EPYC, Intel Xeon).", "r²SCAN+rVV10 single point in our DFT code, with a search for lower electronic states, 20 runs (112 to 121 atoms): 43 to 315 s each on 16 vCPUs (AMD EPYC, AMD EPYC 9R45, Intel Xeon, Intel Xeon 6975P-C).", "r²SCAN+rVV10 relaxation of a molecule in our DFT code, with the learned potential PET-MAD choosing the steps, 3 runs (5 to 6 atoms): 15 to 44 s each on 8 vCPUs (AMD EPYC, Intel Xeon).", "r²SCAN+rVV10 single point of a molecule in our DFT code, with a search for lower electronic states, 3 runs (5 to 6 atoms): 25 to 54 s each on 8 vCPUs (AMD EPYC, Intel Xeon).", "search for the step's paths with the learned potential PET-MAD and D3(BJ) (121 atoms): 4,104 s on 16 vCPUs (AMD EPYC).", "searches for saddles and their ends with a learned potential, and not DFT, 3 runs (121 atoms): 33 to 185 s each on one shared H100.", "turning groups about their bonds, with no energies: 5 s on 4 vCPUs (AMD EPYC).", "r²SCAN+rVV10 search for saddles and their ends in our DFT code, with the learned potential PET-MAD choosing the steps (121 atoms): 1,235 s on 16 vCPUs (Intel Xeon).", "rev-vdW-DF2 single point in our DFT code, with a search for lower electronic states, 2 runs (116 atoms): 69 to 138 s each on 16 vCPUs (Intel Xeon).", "RPBE single point in our DFT code, with a search for lower electronic states, 2 runs (116 atoms): 71 to 132 s each on 16 vCPUs (Intel Xeon).", "HSE06-D3(BJ) single point in our DFT code, with a search for lower electronic states, 2 runs (116 atoms): 14 to 19 s each on one H100.", "ωB97M-V single point in our DFT code, with a search for lower electronic states, 2 runs (116 atoms): 36 to 41 s each on one H100.", "rev-vdW-DF2 single point of a molecule in our DFT code, with a search for lower electronic states, 2 runs (5 atoms): 14 to 16 s each on 8 vCPUs (AMD EPYC).", "RPBE single point of a molecule in our DFT code, with a search for lower electronic states, 2 runs (5 atoms): 7 to 8 s each on 8 vCPUs (AMD EPYC).", "HSE06-D3(BJ) single point of a molecule in our DFT code, with a search for lower electronic states, 2 runs (5 atoms): 15 s each on 8 vCPUs (AMD EPYC).", "ωB97M-V single point of a molecule in our DFT code, with a search for lower electronic states, 2 runs (5 atoms): 38 to 43 s each on 8 vCPUs (AMD EPYC).", "rev-vdW-DF2 single points on 4 structures in our DFT code, with a search for lower electronic states (121 atoms): 210 s on 16 vCPUs (AMD EPYC).", "RPBE single points on 4 structures in our DFT code, with a search for lower electronic states (121 atoms): 321 s on 16 vCPUs (Intel Xeon).", "HSE06-D3(BJ) single points on 4 structures in our DFT code, with a search for lower electronic states (121 atoms): 67 s on one H100.", "ωB97M-V single points on 4 structures in our DFT code, with a search for lower electronic states (121 atoms): 156 s on one H100.", "r²SCAN+rVV10 force constants by finite differences in our DFT code, 5 runs (116 to 121 atoms): 439 to 1,886 s each on 16 vCPUs (AMD EPYC, Intel Xeon).", "r²SCAN+rVV10 force constants by finite differences in our DFT code, 2 runs (5 atoms): 65 to 73 s each on 8 vCPUs (AMD EPYC)."]}